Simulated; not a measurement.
{"formula": "YBiO2F2", "space_group": "P-4m2", "property": "refractive index and optical absorption", "method": {"name": "r²SCAN with spin–orbit coupling, by independent particles, with the shift that would give HSE06's gap without the coupling, and without excitons, local fields or phonons", "program": "dft", "known_error": "In our tests it missed 15 measured gaps of compounds of Tl, Pb or Bi by 0.4 eV on average, mostly too low, and eight refractive indices were 4% too high."}, "notes": ["Each transition is smeared by 0.1 eV, which limits how well an onset is placed.", "The remaining notes are on the crystal's structure and ground state.", "With spin–orbit coupling a gap in r²SCAN is usually too narrow, so it needn't be nearer the real one than the gap without."], "structure": {"cell": {"a": 3.885, "c": 5.583}, "sites": [["Y", "1a", 0, 0, 0], ["Bi", "1c", 0.5, 0.5, 0.5], ["O", "2g", 0, 0.5, 0.2565], ["F", "2g", 0, 0.5, 0.7847]], "relaxed_in": "r²SCAN", "starting_structure": "a calculated one from the Materials Project"}, "values": {"refractive_index_at_long_wavelengths": 2.08, "electronic_permittivity": 4.34, "refractive_index_at_589_nm": 2.16, "birefringence_at_long_wavelengths": 0.005, "birefringence_at_589_nm": 0.002, "abbe_number": 19, "onset_of_direct_absorption_at_1_per_μm_eV": 3.83, "onset_above_band_gap_eV": 1.1, "onset_of_direct_absorption_at_10_per_μm_eV": 4.18, "direct_absorption_at_589_nm_per_μm": 0, "efficiency_of_an_ideal_solar_cell_0.5_μm_thick_by_direct_absorption_percent": 0.1}, "ground_state": {"method": "r²SCAN", "program": "dft", "energy_above_hull_meV_per_atom": 100, "magnetic_order": "none"}, "notes_on_the_results": {"notes": ["Every transition is moved up by 0.78 eV, which without the coupling would make the least direct gap 4.40 eV, as in HSE06. The coupling narrows r²SCAN's least direct gap by 0.56 eV, to 3.05 eV, which the shift makes 3.83 eV. It narrows r²SCAN's band gap by 0.50 eV, and the same change turns the 3.23 eV in HSE06 into 2.73 eV.", "All polarisations reach 1 per μm together, at 3.83 eV.", "Up to 11 eV, the mean ε₂, smoothed by 0.1 eV, has peaks of 5.4 at 4.5 eV, 7.2 at 6.2 eV and 4.9 at 8.7 eV.", "Sunlight (AM1.5G) offers 3.7 mA/cm² above the band gap of 2.73 eV, of which a film 500 nm thick on a mirror, with no reflection at its front, absorbs 0.1 by direct transitions. With only the radiative loss of a perfect absorber with that gap, a film's efficiency would be 0.1%. With so indirect a gap a real film also absorbs with a phonon's help, as silicon does, and could be far more efficient.", "Without the coupling, by the same functional and shift, absorption would reach 1 per μm at 4.41 eV, which is 1.18 eV above its band gap of 3.23 eV; the spread between polarisations would be 0.21 eV; the index at 589 nm would be 2.09; the Abbe number would be 26.5; a film's efficiency would be 0.0%.", "The remaining notes are on the crystal's structure and ground state.", "Without spin–orbit coupling, a wide gap in r²SCAN of an oxide of Bi is typically within about 10% of the measured edge of absorption."]}, "run_times": {"this_property": ["r²SCAN single point (6 atoms, 100 k-points): 5 s on 4 vCPUs (AMD EPYC).", "HSE06 single point with band energies (6 atoms, 108 k-points, bands at 2 k-points): 10 s on 16 vCPUs (AMD EPYC).", "r²SCAN+SOC single point with band energies (6 atoms, 100 k-points, with a search for the band edges over many further k-points): 7 s on 16 vCPUs (AMD EPYC).", "r²SCAN+SOC single point with independent-particle optics (6 atoms, 245 k-points, 52,920-point k-mesh for the optics, 100 bands): 9.9 min on 16 vCPUs (AMD EPYC).", "r²SCAN single point with independent-particle optics (6 atoms, 245 k-points, 52,920-point k-mesh for the optics, 50 bands): 1.8 min on 16 vCPUs (AMD EPYC).", "r²SCAN single point with independent-particle optics (6 atoms, 245 k-points, 50 bands, k·p interpolation between the k-points): 20 s on 4 vCPUs (AMD EPYC).", "Together these used 3.2 vCPU-hours."]}}